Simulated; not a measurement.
{"material": "amorphous SiO₂/largely crystalline HfO₂ with an oxide layer of 50% Ga and 50% Sc", "family": "dipole layers between amorphous silica and largely crystalline hafnia", "design": {"dopant": "Ga", "codopant": "Sc", "share": 50}, "added_cations_1e14_per_cm2": {"Ga": 3.63, "Sc": 3.63}, "method": "Learned potentials made this structure. NEP89 quenched the two films, and PET-MAD relaxed them, and then, with every mass set to 25 u, melted the middle of the stack at 5000 K, held it at 3200 K for 4.5 ps, cooled it to 1400 K in 9 ps and then to 100 K, and relaxed it. r²SCAN at 500 eV (PAW, Γ point, dipole correction) then relaxed it for up to 12 steps, towards 0.12 eV/Å. Atoms tagged 0 stayed where the potentials put them, and those tagged 2 moved as one body. The undoped stacks' and crystalline oxides' values were calculated beforehand in the DFT code, with the same PAW files. A threshold shift is the vacuum step of a blank, which is the same stack with a layer of HfO₂, less this stack's.", "check_against_measurements": "This method missed its check: for six elements, differences between mean shifts were 0.32 V off, where 0.25 was allowed and predicting no change gives 0.44. That supports a large change's direction, and not its size. The other quantities are unchecked. No measured shift was compared for Ga. Measured with Sc alone, in other stacks: −0.05 V for a whole film of its oxide, with fixed charge taken out (Adachi et al., ECS Transactions 11(4), 157, 2007).", "limits": "There is no silicon channel, gate metal or fixed charge, and the layer was put at the interface by hand. The potentials have no explicit long-range electrostatics. PET-MAD's energies favour large dipoles more than r²SCAN's do, so it probably exaggerates differences between layers. The slab's free faces can set its gap. The melt's height is fixed by an assumed volume for each oxide, which the added thickness mostly repeats.", "note": "This is one small glass. Its step scatters from glass to glass by 0.6 to 1.2 V, depending on the layer, so only the mean of many is a prediction. A state's shares are as the DFT code divides it among the atoms, and another division would give other shares.", "zero_of_the_shifts": "The blank only adds HfO₂ to HfO₂, which should shift nothing, yet its vacuum step lies 0.26 ± 0.05 V from that of the stack with no layer, for an unknown cause. So the zero of these shifts is unsure by about that much, and those from the blank were mostly more negative than the measured ones. This layer's mean shift is negative from the blank and positive from the stack with no layer, so the calculation doesn't show which way it moves a threshold.", "threshold_shift_of_all_cells_V": {"mean": -0.052, "standard_error": 0.061, "cells": 126, "mean_from_the_stack_with_no_layer": 0.207}, "r2SCAN": {"vacuum_step_hafnia_less_silica_eV": -1.307, "slab_gap_eV": 4.181, "highest_filled_state_shares": {"Si": 0.0, "O": 0.95, "Hf": 0.05, "Sc": 0.0, "Ga": 0.0}, "lowest_empty_state_shares": {"Si": 0.02, "O": 0.49, "Hf": 0.11, "Sc": 0.14, "Ga": 0.24}, "threshold_shift_V": -0.605, "largest_force_left_eV_per_angstrom": 0.383, "dopants": {"Ga": {"effective_coordination_number": 3.7, "oxygen_bond_angstrom": 1.838, "share_of_its_oxygens_on_Si": 0.23, "share_of_its_oxygens_on_Hf": 0.62}, "Sc": {"effective_coordination_number": 4.82, "oxygen_bond_angstrom": 2.069, "share_of_its_oxygens_on_Si": 0.56, "share_of_its_oxygens_on_Hf": 0.56}}, "Si_O_Si_bridges": 41, "oxygens_on_one_Si": 14, "O_O_bonds": 0}, "structure_from_the_learned_potentials": {"cell_angstrom": [10.5, 10.5, 29.0], "elements": "Si Si O O O O Si Si O Si Si Si O O Si O O O O O Si Si Si O Si Si O O Si Si O Si O O O O O Si Si O O O O O O O O O O O Si O Si O O O Si O O O Si O O O O O O O O Si Si O O O O O O O O Hf Hf O Hf Hf O O Hf O O Hf Hf O O O Hf O O O O O O O Hf O O Hf Hf Hf Hf O O Hf Hf O O O Hf Hf O O O O O O Hf O O Hf Hf O O O O Hf O O Hf O O O Hf O Hf O O Sc O O O O O O Ga Sc O O Ga Sc Sc O Ga Ga O O", "tags": "01010001011101111101010101100000111011110001101110110101101000011001101012222211222222211221121212121111111222211221222111212212121221111122111111111111111111111111", "positions_angstrom": [[0.085, 1.847, 6.49], [1.113, 8.181, 9.544], [5.733, 1.923, 9.153], [1.517, 2.87, 11.994], [9.48, 2.924, 5.859], [9.494, 8.159, 6.43], [8.336, 3.964, 6.486], [1.517, 10.266, 11.795], [6.788, 7.422, 6.2], [3.0, 2.312, 11.453], [6.849, 1.596, 10.249], [6.52, 9.999, 12.29], [6.843, 3.628, 5.911], [1.426, 7.497, 15.311], [5.05, 7.421, 11.553], [4.046, 2.49, 12.641], [5.899, 6.022, 11.998], [10.482, 0.247, 11.462], [8.656, 5.58, 6.381], [10.146, 8.545, 12.716], [0.212, 9.227, 6.781], [10.438, 3.425, 11.792], [4.4, 2.756, 8.758], [7.109, 2.385, 14.163], [8.275, 7.118, 6.862], [8.868, 7.372, 9.907], [1.671, 8.922, 10.878], [4.267, 8.167, 5.419], [3.259, 9.254, 6.169], [3.869, 7.798, 8.537], [1.657, 8.867, 6.058], [5.261, 3.991, 6.172], [8.455, 5.894, 15.922], [8.245, 6.229, 10.861], [3.166, 9.417, 16.095], [4.216, 2.88, 5.547], [6.208, 8.468, 11.946], [8.076, 7.164, 14.974], [7.524, 5.949, 12.267], [3.528, 3.071, 10.104], [1.594, 2.156, 5.941], [10.28, 0.24, 6.294], [2.362, 7.375, 8.965], [4.687, 7.691, 9.976], [2.661, 0.751, 11.183], [8.092, 7.309, 8.482], [8.333, 1.583, 9.575], [5.665, 10.488, 13.537], [6.887, 2.663, 11.465], [3.715, 9.208, 7.739], [7.776, 2.918, 12.793], [8.733, 8.881, 10.49], [5.203, 6.975, 6.098], [7.819, 4.525, 12.943], [8.313, 3.641, 8.066], [8.107, 10.23, 12.646], [9.353, 9.6, 11.814], [0.012, 2.103, 8.092], [10.455, 7.074, 9.793], [4.516, 6.73, 7.538], [3.172, 1.799, 6.218], [5.078, 5.465, 5.472], [3.427, 1.845, 7.829], [9.32, 2.479, 12.51], [10.034, 3.55, 10.218], [3.462, 0.288, 5.662], [4.916, 3.97, 7.784], [1.694, 10.261, 13.469], [6.321, 0.215, 10.855], [9.313, 2.744, 8.96], [2.676, 7.854, 16.203], [0.502, 9.185, 8.4], [0.714, 2.292, 18.379], [4.267, 4.342, 21.768], [1.791, 2.587, 23.526], [4.6, 6.092, 23.58], [9.85, 2.585, 23.581], [1.791, 6.09, 23.527], [5.642, 2.426, 19.226], [9.357, 5.988, 18.109], [3.157, 9.589, 22.053], [7.04, 9.591, 23.525], [5.745, 7.838, 23.155], [0.493, 4.334, 23.156], [4.267, 0.84, 21.769], [1.74, 7.84, 21.568], [0.492, 7.836, 23.155], [2.9, 9.564, 19.84], [8.328, 0.48, 17.805], [0.496, 0.835, 23.156], [8.408, 9.588, 22.053], [0.341, 4.68, 17.599], [5.626, 6.051, 19.701], [9.52, 0.837, 21.768], [4.503, 2.74, 17.598], [6.99, 7.836, 21.568], [4.042, 1.954, 15.469], [1.791, 9.587, 23.526], [0.464, 9.831, 19.034], [7.041, 6.091, 23.528], [7.866, 8.068, 17.783], [2.65, 7.801, 17.898], [6.785, 4.242, 19.438], [6.276, 2.379, 16.663], [5.528, 4.582, 17.652], [1.283, 7.827, 19.442], [1.586, 4.322, 19.306], [3.156, 6.092, 22.054], [5.742, 0.838, 23.156], [4.599, 9.588, 23.58], [7.038, 2.587, 23.525], [4.12, 9.618, 18.141], [9.616, 9.558, 17.445], [9.85, 6.086, 23.578], [1.74, 4.339, 21.57], [3.841, 6.718, 16.06], [8.406, 2.585, 22.054], [8.407, 6.086, 22.053], [4.597, 2.592, 23.581], [8.135, 9.518, 20.008], [3.277, 0.98, 17.955], [10.434, 7.698, 17.872], [9.517, 4.334, 21.769], [8.098, 2.606, 19.984], [3.157, 2.591, 22.053], [6.99, 0.838, 21.569], [2.709, 2.66, 20.001], [5.742, 4.34, 23.157], [7.393, 3.91, 15.954], [6.987, 4.34, 21.57], [8.159, 6.191, 19.82], [1.74, 0.841, 21.568], [9.518, 7.837, 21.766], [6.775, 7.914, 19.539], [8.949, 8.488, 15.44], [2.856, 6.06, 19.809], [7.204, 0.84, 19.411], [3.063, 4.26, 17.889], [4.268, 7.84, 21.767], [9.85, 9.586, 23.58], [1.768, 0.927, 19.417], [0.334, 6.015, 19.676], [4.212, 6.021, 18.226], [9.085, 2.993, 15.833], [3.055, 4.705, 14.12], [5.943, 0.977, 15.175], [5.682, 9.846, 19.394], [5.26, 7.82, 17.973], [1.304, 2.663, 15.264], [8.133, 6.939, 13.387], [8.05, 4.383, 17.914], [0.156, 4.683, 12.828], [0.11, 3.017, 16.748], [2.159, 0.684, 15.274], [0.446, 10.304, 16.051], [5.69, 10.137, 16.684], [6.436, 8.497, 16.642], [4.538, 6.222, 14.214], [0.279, 8.855, 14.483], [3.906, 7.334, 12.674], [1.414, 3.983, 13.938], [4.345, 3.348, 14.202], [6.448, 7.464, 15.17], [5.634, 4.561, 14.755]]}, "structure_after_r2SCAN": {"cell_angstrom": [10.5, 10.5, 29.0], "elements": "Si Si O O O O Si Si O Si Si Si O O Si O O O O O Si Si Si O Si Si O O Si Si O Si O O O O O Si Si O O O O O O O O O O O Si O Si O O O Si O O O Si O O O O O O O O Si Si O O O O O O O O Hf Hf O Hf Hf O O Hf O O Hf Hf O O O Hf O O O O O O O Hf O O Hf Hf Hf Hf O O Hf Hf O O O Hf Hf O O O O O O Hf O O Hf Hf O O O O Hf O O Hf O O O Hf O Hf O O Sc O O O O O O Ga Sc O O Ga Sc Sc O Ga Ga O O", "tags": "01010001011101111101010101100000111011110001101110110101101000011001101012222211222222211221121212121111111222211221222111212212121221111122111111111111111111111111", "positions_angstrom": [[0.085, 1.847, 6.49], [1.14, 8.222, 9.55], [5.733, 1.923, 9.153], [1.45, 3.037, 11.916], [9.48, 2.924, 5.859], [9.494, 8.159, 6.43], [8.336, 3.964, 6.486], [1.467, 10.434, 11.654], [6.788, 7.422, 6.2], [2.92, 2.466, 11.36], [6.842, 1.903, 10.308], [6.635, 10.212, 12.425], [6.843, 3.628, 5.911], [0.998, 7.897, 15.048], [5.047, 7.76, 11.488], [3.993, 2.634, 12.53], [5.813, 6.351, 12.02], [10.468, 0.42, 11.165], [8.656, 5.58, 6.381], [10.199, 8.719, 12.433], [0.212, 9.227, 6.781], [10.388, 3.599, 11.683], [4.4, 2.756, 8.758], [6.828, 2.644, 13.862], [8.275, 7.118, 6.862], [8.865, 7.462, 9.884], [1.73, 9.064, 10.804], [4.267, 8.167, 5.419], [3.259, 9.254, 6.169], [3.869, 7.798, 8.537], [1.657, 8.867, 6.058], [5.261, 3.991, 6.172], [8.169, 6.33, 15.738], [8.186, 6.367, 10.859], [2.845, 9.761, 15.771], [4.216, 2.88, 5.547], [6.222, 8.823, 11.731], [7.776, 7.608, 14.831], [7.436, 6.228, 12.257], [3.504, 3.208, 10.034], [1.594, 2.156, 5.941], [10.28, 0.24, 6.294], [2.362, 7.375, 8.965], [4.727, 7.816, 9.909], [2.623, 0.914, 11.064], [8.092, 7.309, 8.482], [8.318, 1.636, 9.656], [5.955, 10.397, 13.842], [6.956, 3.26, 11.203], [3.715, 9.208, 7.739], [7.689, 3.278, 12.663], [8.661, 9.018, 10.314], [5.203, 6.975, 6.098], [7.741, 4.858, 13.065], [8.313, 3.641, 8.066], [8.253, 10.38, 12.564], [9.366, 9.771, 11.558], [0.012, 2.103, 8.092], [10.454, 7.159, 9.869], [4.516, 6.73, 7.538], [3.172, 1.799, 6.218], [5.078, 5.465, 5.472], [3.427, 1.845, 7.829], [9.214, 2.741, 12.438], [10.03, 3.659, 10.115], [3.462, 0.288, 5.662], [4.916, 3.97, 7.784], [1.49, 10.59, 13.324], [6.262, 0.802, 11.302], [9.313, 2.744, 8.96], [2.277, 8.232, 15.897], [0.502, 9.185, 8.4], [0.216, 2.743, 18.114], [3.744, 4.788, 21.415], [1.268, 3.032, 23.173], [4.077, 6.537, 23.227], [9.326, 3.03, 23.228], [1.268, 6.535, 23.174], [5.132, 2.81, 18.89], [8.952, 6.386, 17.839], [2.634, 10.034, 21.7], [6.516, 10.036, 23.172], [5.222, 8.283, 22.802], [-0.03, 4.78, 22.802], [3.744, 1.285, 21.416], [1.216, 8.285, 21.214], [-0.031, 8.281, 22.801], [2.4, 10.011, 19.515], [7.858, 0.949, 17.441], [-0.028, 1.28, 22.803], [7.885, 10.033, 21.7], [-0.059, 5.122, 17.276], [5.15, 6.516, 19.372], [8.996, 1.282, 21.415], [4.062, 3.182, 17.254], [6.467, 8.281, 21.214], [3.77, 2.368, 15.238], [1.268, 10.032, 23.173], [-0.024, 10.265, 18.753], [6.518, 6.536, 23.174], [7.362, 8.6, 17.427], [2.187, 8.223, 17.578], [6.315, 4.673, 19.088], [5.972, 2.872, 16.42], [5.062, 5.004, 17.38], [0.802, 8.265, 19.114], [1.145, 4.754, 18.98], [2.633, 6.537, 21.7], [5.219, 1.283, 22.802], [4.076, 10.033, 23.227], [6.514, 3.032, 23.172], [3.639, 10.035, 17.86], [9.144, 10.01, 17.165], [9.327, 6.531, 23.225], [1.216, 4.784, 21.217], [3.419, 7.077, 15.766], [7.883, 3.03, 21.701], [7.884, 6.532, 21.7], [4.074, 3.037, 23.228], [7.657, 9.972, 19.643], [2.723, 1.374, 17.529], [9.933, 8.137, 17.6], [8.994, 4.779, 21.416], [7.578, 3.026, 19.63], [2.634, 3.036, 21.7], [6.466, 1.283, 21.216], [2.252, 3.082, 19.65], [5.219, 4.785, 22.803], [7.145, 4.323, 15.646], [6.464, 4.785, 21.217], [7.671, 6.621, 19.477], [1.217, 1.286, 21.215], [8.995, 8.282, 21.413], [6.292, 8.366, 19.175], [8.603, 8.964, 15.219], [2.381, 6.499, 19.476], [6.692, 1.268, 19.037], [2.622, 4.678, 17.566], [3.745, 8.285, 21.413], [9.326, 10.031, 23.227], [1.273, 1.361, 19.078], [-0.124, 6.435, 19.384], [3.752, 6.455, 17.922], [8.807, 3.384, 15.467], [2.907, 5.071, 13.792], [5.682, 1.419, 15.036], [5.173, 10.234, 19.151], [4.792, 8.266, 17.603], [1.081, 3.093, 15.106], [7.991, 7.35, 13.268], [7.642, 4.784, 17.614], [0.056, 4.95, 12.581], [-0.226, 3.446, 16.448], [1.852, 1.065, 15.164], [0.103, 10.753, 15.841], [5.224, 10.672, 16.559], [5.943, 9.033, 16.27], [4.373, 6.611, 14.037], [-0.074, 9.314, 14.246], [3.873, 7.83, 12.57], [1.258, 4.382, 13.793], [4.169, 3.717, 13.942], [6.124, 7.785, 14.967], [5.425, 4.919, 14.523]]}, "run_times": ["melt and quench of 2 cells with the learned potential PET-MAD, 64 runs (164 atoms): 2,582 to 6,351 s each on 4 vCPUs (AMD EPYC, Intel Xeon).", "r²SCAN relaxation, 127 runs (164 atoms): 113 to 1,102 s each on 16 vCPUs (AMD EPYC, Intel Xeon).", "HSE06 single point, 4 runs (164 atoms): 692 to 893 s each on 16 vCPUs (AMD EPYC, Intel Xeon)."]}